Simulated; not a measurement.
{"formula": "FePd15Sn4", "space_group": "P4/mmm", "property": "orbital make-up of the electronic states", "method": {"name": "r²SCAN, with Löwdin's projections of the states", "program": "our DFT code", "known_error": "In our tests on 61 crystals, our DFT code and VASP agreed within 0.05 eV on a centre and 1 point on a share nine times in ten, but another choice of orbitals often changes a share by 10 to 60% of itself, and typically moves a centre by 0.1 eV, or by 0.3 for an early metal's d and 0.7 for a metal's p."}, "notes": ["Our DFT code projects the states on free atoms' orbitals, made orthogonal by Löwdin's method, and our own script averages over energy, so counts and shares are approximate.", "A shell's centre is the mean energy of the middle 80% of its filled states, over all its element's atoms, and its marks are the means around their 10% and 90% points. Its count includes its share of the bonds, so a formally empty shell has one too.", "Energies are from the Fermi level, and states are counted down to −12 eV, or −17 for Sn 5s and Sn 5p. A shell may have gaps between its marks, so its centre is a mean and needn't be a level. Weight in a distant band can pull a mark far out, and the centre too.", "Densities of states are of both spins, and are converged to about 5%, except beside narrow peaks and in dips. Those at the Fermi level are averaged over about 0.1 eV, so beside a steep edge they take in its tail.", "The rest of the states lies in shells that aren't named, such as most elements' outer s, or in no orbital, as between the atoms. Most metals' empty p shells aren't projected on, so their neighbours' counts and shares take in part of that weight.", "These states are calculated without spin–orbit coupling, which would split Sn 5p.", "The remaining notes are on the crystal's structure and ground state.", "r²SCAN puts the magnetic metals Cr, Fe and Co too low in energy beside many of their compounds, so one that has been made can seem unstable, most of all where that element is among its competing phases.", "r²SCAN can give a metal moments that are too large, or that the real one lacks, and can choose the wrong order."], "caution": "The crystal's structure or ground state is in some doubt; see the notes after the results.", "structure": {"cell": {"a": 3.984, "c": 19.79}, "sites": [["Fe", "1a", 0, 0, 0], ["Pd", "1c", 0.5, 0.5, 0], ["Pd", "2e", 0, 0.5, 0.5], ["Pd", "2h", 0.5, 0.5, 0.1957], ["Pd", "2h", 0.5, 0.5, 0.3984], ["Pd", "4i", 0, 0.5, 0.0934], ["Pd", "4i", 0, 0.5, 0.2968], ["Sn", "2g", 0, 0, 0.1947], ["Sn", "2g", 0, 0, 0.3984]], "relaxed_in": "r²SCAN", "starting_structure": "a calculated one from the Alexandria database"}, "values": {"filled_shells": {"Fe 3d": {"electrons_per_atom": 6.3, "centre_eV": -4.17, "lower_mark_eV": -5.5, "upper_mark_eV": -1.4}, "Pd 4d": {"electrons_per_atom": 9.4, "centre_eV": -2.78, "lower_mark_eV": -4.7, "upper_mark_eV": -1.0}, "Sn 5s": {"electrons_per_atom": 1.4, "centre_eV": -7.6, "lower_mark_eV": -9.5, "upper_mark_eV": -0.9}, "Sn 5p": {"electrons_per_atom": 2.4, "centre_eV": -4.28, "lower_mark_eV": -5.9, "upper_mark_eV": -1.4}}, "states_at_the_fermi_level_per_eV_per_atom": 0.39, "mean_states_per_eV_per_atom_in_ranges_from_the_fermi_level": {"−1.5 to 0 eV": 1.1, "−0.3 to 0 eV": 0.52, "0 to 0.3 eV": 0.23, "0 to 1.5 eV": 0.43}, "shares_at_the_fermi_level_percent": {"Pd 4d": 64, "Sn 5p": 11, "Fe 3d": 5, "Sn 5s": 4, "the rest": 16}, "states_at_the_fermi_level_per_eV_per_atom_of_its_element": {"Fe 3d": 0.4, "Pd 4d": 0.33, "Sn 5s": 0.084, "Sn 5p": 0.22}}, "ground_state": {"method": "r²SCAN", "program": "our DFT code", "energy_above_hull_meV_per_atom": 11, "magnetic_order": "ferromagnetic", "kind_of_order_is_decided_in_this_method": false}, "notes_on_the_results": {"notes": ["Within 1.5 eV of the Fermi level the density of states, per eV and atom and averaged over about 0.1 eV, is highest (1.91) at −1.35 eV. Within 1.5 eV of the Fermi level it is lowest (0.16) at +0.25 eV.", "The remaining notes are on the crystal's structure and ground state.", "The magnetic order is undecided, since the lowest states are too close to rank with confidence."]}, "run_times": {"this_property": ["Our DFT code, r²SCAN single point with density of states (20 atoms, 243 k-points, 1,156-point k-mesh for the density of states, spin-polarised): 1.8 min on 16 vCPUs (AMD EPYC)."]}}